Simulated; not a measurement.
{"formula": "CaIr2Si", "space_group": "I4_1/amd", "property": "electric field gradients and quadrupole couplings", "method": {"name": "r²SCAN", "program": "dft", "known_error": "These runs use the DFT code's usual PAW data, as the ground state did."}, "notes": ["The gradients are for atoms at rest. Vzz is the tensor's principal value of largest size. A coupling is the size of eQVzz/h, for the isotope's tabulated quadrupole moment Q (Stone, IAEA, INDC(NDS)-0833, 2021). A site's number counts its element's sites in the structure's order.", "Spin–orbit coupling is left out, which can move the gradients at and beside Ir. In our tests it moved some heavy elements' by next to nothing, and Bi's in Bi₂Se₃ by over half."], "caution": "Some of these results are doubtful; see the notes after them.", "structure": {"origin_choice": 2, "cell": {"a": 4.161, "c": 33.366}, "sites": [["Ca", "8e", 0, 0.25, 0.0492], ["Ir", "4a", 0, 0.75, 0.125], ["Ir", "4b", 0, 0.25, 0.375], ["Ir", "8e", 0, 0.25, 0.2318], ["Si", "8e", 0, 0.25, 0.1615]], "relaxed_in": "r²SCAN", "starting_structure": "a calculated one, made by putting other elements into a structure from the Materials Project or the Crystallography Open Database and relaxing it with the learned potential PET-OMat"}, "values": {"sites": {"Ca": {"Vzz_1e21_V_per_m2": -1.43, "asymmetry": 0.65, "isotope": "43Ca", "quadrupole_coupling_size_MHz": 1.41, "highest_NQR_line_MHz": 0.289}, "Ir1": {"Vzz_1e21_V_per_m2": 19.5, "asymmetry": 0.0, "Vzz_axis": "along c", "isotope": "191Ir", "quadrupole_coupling_size_MHz": 385, "highest_NQR_line_MHz": 193}, "Ir2": {"Vzz_1e21_V_per_m2": 14.9, "asymmetry": 0.01, "Vzz_axis": "along c", "isotope": "191Ir", "quadrupole_coupling_size_MHz": 293, "highest_NQR_line_MHz": 147}, "Ir3": {"Vzz_1e21_V_per_m2": -17.8, "asymmetry": 0.02, "Vzz_axis": "along c (towards a neighbouring Si)", "isotope": "191Ir", "quadrupole_coupling_size_MHz": 352, "highest_NQR_line_MHz": 176}, "Si": {"Vzz_1e21_V_per_m2": -2.19, "asymmetry": 0.15}}}, "ground_state": {"method": "r²SCAN", "program": "dft", "energy_above_hull_meV_per_atom": 12, "magnetic_order": "ferrimagnetic", "kind_of_order_is_decided_in_this_method": false}, "notes_on_the_results": {"notes": ["By Löwdin's projections in the DFT code, Ir1's d orbitals hold 8.16 electrons, and dxy + dx²−y² − (dxz + dyz)/2 − dz² is −0.28, with z along the axis of Vzz; Ir2's d orbitals hold 8.15 electrons, and dxy + dx²−y² − (dxz + dyz)/2 − dz² is −0.27, with z along the axis of Vzz; Ir3's d orbitals hold 8.06 electrons, and dxy + dx²−y² − (dxz + dyz)/2 − dz² is +0.07, with z along the axis of Vzz. These counts move charge from anions to cations, so they compare only between sites with like neighbours, and to about 0.03 electron. A positive imbalance makes Vzz more positive, but uneven p orbitals, which aren't counted, often outweigh it.", "The gradient at Ir1, Ir2 and Ir3 is less sure than the known error says.", "At Ca and Si, a coarser mesh of k-points may change the gradient by up to a quarter, or by 0.04 × 10²¹ V/m² where it is small.", "The gradients are those of the magnetic state, whose order, uneven filling of the orbitals or slight distortion can give a site a gradient or an asymmetry that the structure's symmetry forbids. Where it makes a site's atoms differ, the largest is given. Vzz runs from −17.8 to −16.1 at Ir3. An NQR line leaves out the hyperfine field of that order, which would split it.", "The remaining notes are on the crystal's structure and ground state.", "The magnetic order is undecided, since the lowest states are too close to rank with confidence. DFT often gives a metal weak moments that the real one lacks, so this one's may not be real."]}, "run_times": {"this_property": ["r²SCAN single point with electric field gradients (32 atoms, 225 k-points, spin-polarised): 5.0 min on 16 vCPUs (Intel Xeon).", "r²SCAN single point with electric field gradients on a coarser k-mesh as a check (32 atoms, 100 k-points, spin-polarised): 65 s on 16 vCPUs (Intel Xeon).", "r²SCAN single point (32 atoms, 196 k-points, spin-polarised): 2.5 min on 16 vCPUs (AMD EPYC).", "Together these used 2.3 vCPU-hours."]}}